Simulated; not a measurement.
{"formula": "SrIn2Sn6", "space_group": "Cmmm", "property": "orbital make-up of the electronic states", "method": {"name": "r²SCAN, with Löwdin's projections of the states", "program": "our DFT code", "known_error": "In our tests on 61 crystals, our DFT code and VASP agreed within 0.05 eV on a centre and 1 point on a share nine times in ten, but another choice of orbitals often changes a share by 10 to 60% of itself, and typically moves a centre by 0.1 eV, or by 0.3 for an early metal's d and 0.7 for a metal's p."}, "notes": ["Our DFT code projects the states on free atoms' orbitals, made orthogonal by Löwdin's method, and our own script averages over energy, so counts and shares are approximate.", "A shell's centre is the mean energy of the middle 80% of its filled states, over all its element's atoms, and its marks are the means around their 10% and 90% points. Its count includes its share of the bonds, so a formally empty shell has one too.", "Energies are from the Fermi level, and states are counted down to −17 eV. A shell may have gaps between its marks, so its centre is a mean and needn't be a level. Weight in a distant band can pull a mark far out, and the centre too.", "Densities of states are of both spins, and are converged to about 5%, except beside narrow peaks and in dips. Those at the Fermi level are averaged over about 0.1 eV, so beside a steep edge they take in its tail.", "The rest of the states lies in shells that aren't named, such as most elements' outer s, or in no orbital, as between the atoms. Most metals' empty p shells aren't projected on, so their neighbours' counts and shares take in part of that weight.", "The empty d shell of Sr is projected on for the shares, and not for the counts.", "The d shell of Sr is wide enough to take in part of the neighbours' states, so its weight at the Fermi level can be too high.", "These states are calculated without spin–orbit coupling, which would split In 5p and Sn 5p.", "The remaining notes are on the crystal's structure and ground state.", "r²SCAN puts grey tin, the reference for Sn, about 0.1 eV per atom too far below white tin, the metal (against the real difference in Mehl et al., arXiv:2010.07168). So a metal's formation energy can be about 0.1 eV too high for each Sn atom, as our fit to measured intermetallics also finds, with a wide scatter. That changes its energy above the hull only where elemental Sn is a competing phase."], "values": {"filled_shells": {"In 5s": {"electrons_per_atom": 1.5, "centre_eV": -4.23, "lower_mark_eV": -8.0, "upper_mark_eV": -0.9}, "In 5p": {"electrons_per_atom": 1.5, "centre_eV": -4.11, "lower_mark_eV": -9.0, "upper_mark_eV": -0.8}, "Sn 5s": {"electrons_per_atom": 1.6, "centre_eV": -6.95, "lower_mark_eV": -9.6, "upper_mark_eV": -2.5}, "Sn 5p": {"electrons_per_atom": 2.6, "centre_eV": -2.83, "lower_mark_eV": -7.3, "upper_mark_eV": -0.6}}, "states_at_the_fermi_level_per_eV_per_atom": 0.4, "mean_states_per_eV_per_atom_in_ranges_from_the_fermi_level": {"−1.5 to 0 eV": 0.49, "−0.3 to 0 eV": 0.41, "0 to 0.3 eV": 0.47, "0 to 1.5 eV": 0.51}, "shares_at_the_fermi_level_percent": {"Sn 5p": 59, "In 5p": 12, "Sn 5s": 11, "Sr 4d": 8, "In 5s": 6, "the rest": 4}, "states_at_the_fermi_level_per_eV_per_atom_of_its_element": {"Sr 4d": 0.3, "In 5s": 0.11, "In 5p": 0.21, "Sn 5s": 0.068, "Sn 5p": 0.35}}, "structure": {"cell": {"a": 11.213, "b": 13.836, "c": 3.297}, "sites": [["Sr", "2a", 0, 0, 0], ["In", "4i", 0, 0.3686, 0], ["Sn", "4h", 0.2943, 0, 0.5], ["Sn", "8q", 0.1447, 0.1878, 0.5]], "relaxed_in": "r²SCAN", "starting_structure": "a calculated one from the Alexandria database"}, "ground_state": {"method": "r²SCAN", "program": "our DFT code", "energy_above_hull_meV_per_atom": 167, "magnetic_order": "none"}, "notes_on_the_results": {"notes": ["Within 1.5 eV of the Fermi level the density of states, per eV and atom and averaged over about 0.1 eV, is highest (0.56) at the upper end of that range. Within 1.5 eV of the Fermi level it is lowest (0.39) at −0.15 eV."]}, "run_times": {"this_property": ["Our DFT code, r²SCAN single point with density of states, 2 runs (9 atoms, 176 k-points, 1,280-point k-mesh for the density of states): 26 to 27 s each on 16 vCPUs.", "Of these, the runs added for the analysis of the shells (methods run: r²SCAN) used 7.2 vCPU-minutes.", "Of these, the runs added for the analysis of the Fermi level (methods run: r²SCAN) used 6.9 vCPU-minutes.", "A calculation may also rest on runs that weren't added for it."]}}